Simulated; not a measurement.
{"formula": "Ag2CoPdF6", "space_group": "P-1", "property": "electric field gradients and quadrupole couplings", "method": {"name": "r²SCAN+U (U = 2.3 eV on Co)", "program": "dft", "known_error": "In our tests on 74 crystals, none a known magnet or with a U, 83 quadrupole couplings lay typically 10% from the measured ones, but small ones can be far off, and in four salts with nearly degenerate d orbitals Fe's Mössbauer splittings were mostly 1.6 to 3 times too large."}, "notes": ["The gradients are for atoms at rest. Vzz is the tensor's principal value of largest size. A coupling is the size of eQVzz/h, for the isotope's tabulated quadrupole moment Q (Stone, IAEA, INDC(NDS)-0833, 2021). A site's number counts its element's sites in the structure's order.", "The gradients are those of the magnetic state, whose order, uneven filling of the orbitals or slight distortion can give a site a gradient or an asymmetry that the structure's symmetry forbids. Where it makes a site's atoms differ, the largest is given. An NQR line leaves out the hyperfine field of that order, which would split it.", "The remaining notes are on the crystal's structure and ground state.", "In our tests on five chlorides and bromides, the gap in r²SCAN with a U was up to 1.5 eV too narrow. We have tested no fluoride, whose gap may be several eV too narrow.", "r²SCAN+U can choose the wrong magnetic order, or give one to a crystal that really has none."], "caution": "Some of these results are doubtful; see the notes after them.", "values": {"sites": {"Ag": {"Vzz_1e21_V_per_m2": -5.93, "asymmetry": 0.25}, "Co": {"Vzz_1e21_V_per_m2": 8.65, "asymmetry": 0.84, "Vzz_axis": "at 67° to its shortest bond (to F)", "isotope": "59Co", "quadrupole_coupling_size_MHz": 87.8, "highest_NQR_line_MHz": 17.4}, "Pd": {"Vzz_1e21_V_per_m2": null}, "F1": {"Vzz_1e21_V_per_m2": 12.5, "asymmetry": 0.47}, "F2": {"Vzz_1e21_V_per_m2": 5.21, "asymmetry": 0.46}, "F3": {"Vzz_1e21_V_per_m2": 15.3, "asymmetry": 0.39}}}, "structure": {"cell": {"a": 4.713, "b": 5.476, "c": 5.884, "alpha": 64.19, "beta": 76.5, "gamma": 88.91}, "sites": [["Ag", "2i", 0.2644, 0.7221, 0.5363], ["Co", "1a", 0, 0, 0], ["Pd", "1e", 0.5, 0.5, 0], ["F", "2i", 0.1347, 0.6079, 0.1623], ["F", "2i", 0.2366, 0.1265, 0.6356], ["F", "2i", 0.3029, 0.1384, 0.1171]], "relaxed_in": "r²SCAN+U (U = 2.3 eV on Co)", "starting_structure": "a calculated one from the Alexandria database"}, "ground_state": {"method": "r²SCAN+U", "program": "dft", "energy_above_hull_meV_per_atom": 21, "magnetic_order": "antiferromagnetic", "kind_of_order_is_decided_in_this_method": false}, "notes_on_the_results": {"notes": ["In 10²¹ V/m², Vzz comes out as −23.1 (asymmetry 0.01) at Pd. That isn't given as a value, since it's what is left of large parts that cancel, on which our codes have disagreed.", "By Löwdin's projections, Co's d orbitals hold 7.17 electrons, and dxy + dx²−y² − (dxz + dyz)/2 − dz² is +0.27, with z along the axis of Vzz. These counts move charge from anions to cations, so they compare only between sites with like neighbours, and to about 0.03 electron. A positive imbalance makes Vzz more positive, but uneven p orbitals, which aren't counted, often outweigh it.", "Where the asymmetry is near 1, Vzz's sign and axis say little.", "The remaining notes are on the crystal's structure and ground state.", "The magnetic order is undecided, since the lowest states are too close to rank with confidence.", "The electrons with a U may settle in several states, and this is the lowest that a search found in this cell."]}, "run_times": {"this_property": ["r²SCAN+U single point with electric field gradients (20 atoms, 162 k-points, spin-polarised): 45 s on 16 vCPUs (AMD EPYC).", "r²SCAN+U single point (20 atoms, 162 k-points, spin-polarised): 74 s on 16 vCPUs (AMD EPYC).", "Together these used 32 vCPU-minutes."]}}